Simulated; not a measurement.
{"formula": "CsGdMnSe3", "space_group": "Cmcm", "property": "orbital make-up of the electronic states", "method": {"name": "r²SCAN+rVV10, with Löwdin's projections of the states", "program": "our DFT code", "known_error": "In our tests on 61 crystals, our DFT code and VASP agreed within 0.05 eV on a centre and 1 point on a share nine times in ten, but another choice of orbitals often changes a share by 10 to 60% of itself, and typically moves a centre by 0.1 eV, or by 0.3 for an early metal's d and 0.7 for a metal's p."}, "notes": ["Our DFT code projects the states on free atoms' orbitals, made orthogonal by Löwdin's method, and our own script averages over energy, so counts and shares are approximate.", "A shell's centre is the mean energy of the middle 80% of its filled states, over all its element's atoms, and its marks are the means around their 10% and 90% points. Its count includes its share of the bonds, so a formally empty shell has one too.", "r²SCAN puts Gd's filled 4f states about 3 eV too high, and its empty ones too low.", "Energies are from the valence-band top, and states are counted down to −12 eV, or −17 for Cs 5p, Gd 5d and Se 4p. A shell may have gaps between its marks, so its centre is a mean and needn't be a level. Weight in a distant band can pull a mark far out, and the centre too.", "The shares of the highest filled and the lowest empty state are means over any states that are degenerate with them. Those within 0.3 eV can differ, since a flatter band nearby can outweigh that state.", "The rest of the states lies in shells that aren't named, such as most elements' outer s, or in no orbital, as between the atoms. Most metals' empty p shells aren't projected on, so their neighbours' counts and shares take in part of that weight.", "The empty d shell of Cs isn't projected on, so the other atoms' shares take in part of that weight.", "The d shell of Gd is wide enough to take in part of the neighbours' states, so its weight in the filled states can be too high.", "These states are calculated without spin–orbit coupling, which would split Cs 5p, Gd 4f and Se 4p.", "The remaining notes are on the crystal's structure and ground state.", "Without a U, the gap in r²SCAN+rVV10 of a compound with moments on an open d shell can be several times too narrow.", "r²SCAN+rVV10 can choose the wrong magnetic order, or give one to a crystal that really has none."], "caution": "The crystal's structure or ground state is in some doubt; see the notes after the results.", "values": {"filled_shells": {"Cs 5p": {"electrons_per_atom": 6.0, "centre_eV": -7.98, "lower_mark_eV": -8.3, "upper_mark_eV": -7.8}, "Gd 5d": {"electrons_per_atom": 1.9, "centre_eV": null, "lower_mark_eV": null, "upper_mark_eV": -0.9}, "Gd 4f": {"electrons_per_atom": 7.1, "centre_eV": -4.49, "lower_mark_eV": -4.5, "upper_mark_eV": -4.5}, "Mn 3d": {"electrons_per_atom": 5.4, "centre_eV": -2.48, "lower_mark_eV": -3.5, "upper_mark_eV": -0.6}, "Se 4p": {"electrons_per_atom": 4.9, "centre_eV": -1.89, "lower_mark_eV": -3.5, "upper_mark_eV": -0.5}}, "shares_within_0.3_eV_of_the_valence_band_top_percent": {"Se 4p": 69, "Mn 3d": 24, "Gd 5d": 2, "Gd 4f": 1, "the rest": 4}, "shares_within_0.3_eV_of_the_conduction_band_bottom_percent": {"Mn 3d": 38, "Gd 5d": 29, "Gd 4f": 20, "Se 4p": 5, "the rest": 7}, "shares_of_the_highest_filled_state_percent": {"Se 4p": 72, "Mn 3d": 21, "Gd 5d": 2, "Gd 4f": 1, "the rest": 4}, "shares_of_the_lowest_empty_state_percent": {"Mn 3d": 41, "Gd 5d": 39, "Gd 4f": 11, "Se 4p": 4, "the rest": 6}}, "structure": {"cell": {"a": 4.205, "b": 15.741, "c": 11.109}, "sites": [["Cs", "4c", 0, 0.2605, 0.25], ["Gd", "4a", 0, 0, 0], ["Mn", "4c", 0, 0.5404, 0.25], ["Se", "4c", 0, 0.9473, 0.25], ["Se", "8f", 0, 0.3797, 0.5571]], "relaxed_in": "r²SCAN+rVV10", "starting_structure": "a measured one from the Crystallography Open Database"}, "ground_state": {"method": "r²SCAN+rVV10", "program": "our DFT code", "energy_above_hull_meV_per_atom": 0, "magnetic_order": "antiferromagnetic"}, "notes_on_the_results": {"notes": ["Part of Gd 5d lies far down, among the s bands, which pull its lower mark down to −11.2 eV, and can pull its centre too, which comes out at −3.01 eV, so neither is given as a value.", "The highest energy at which Cs 5p holds most of the states is −7.70 eV, and the next band begins 3.15 eV above that.", "The remaining notes are on the crystal's structure and ground state.", "In its magnetic order, a distortion shifts atoms by up to 0.01 Å, which is averaged out in the structure that is given."]}, "run_times": {"this_property": ["Our DFT code, r²SCAN+rVV10 single point with density of states (24 atoms, 36 k-points, 245-point k-mesh for the density of states, spin-polarised): 6.6 min on 16 vCPUs (AMD EPYC)."]}}